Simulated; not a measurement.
{"formula": "Ba6As3O2", "space_group": "I4/mmm", "property": "Bader charges", "method": {"name": "r²SCAN+rVV10, with Bader's analysis of the density", "program": "our DFT code", "known_error": "In our tests on over 100 crystals, our DFT code's and VASP's mean charges of an element differed by 0.01 e in the median, and by about 0.3 e at most, in perchlorates, where our DFT code's match a calculation with all the electrons."}, "notes": ["A Bader charge is not an oxidation state: in a salt it's usually smaller, and in an alloy it also counts how the atoms share the space.", "Our own script averages the atoms' charges, and gives any maximum of the density on a bond between two like atoms of a non-metal or metalloid to those atoms.", "Electrons between the atoms, as in an electride, count as an atom's unless the density has a maximum there."], "values": {"mean_charges_e": {"Ba": 1.35, "As": -1.73, "O": -1.46}, "mean_basin_volumes_Å3": {"Ba": 28.6, "As": 48.2, "O": 17.6}}, "structure": {"cell": {"a": 5.171, "c": 26.309}, "sites": [["Ba", "4e", 0, 0, 0.3008], ["Ba", "8g", 0, 0.5, 0.0835], ["As", "2a", 0, 0, 0], ["As", "4e", 0, 0, 0.1718], ["O", "4e", 0, 0, 0.3956]], "relaxed_in": "r²SCAN+rVV10", "starting_structure": "a calculated one from the Alexandria database"}, "ground_state": {"method": "r²SCAN+rVV10", "program": "our DFT code", "energy_above_hull_meV_per_atom": 59, "magnetic_order": "none"}, "run_times": {"this_property": ["Our DFT code, r²SCAN+rVV10 single point with Bader charges (11 atoms, 256 k-points): 46 s on 4 vCPUs (AMD EPYC)."]}}